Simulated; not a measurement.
{"material": "TiGe₂ on 3C-SiC(110)", "family": "contacts to silicon carbide", "design": {"semiconductor": "3C-SiC", "face": "(110)", "contact": "TiGe2"}, "name": "TiGe₂ on 3C-SiC(110)", "semiconductor": "3C-SiC", "semiconductor_face": "(110)", "contact": "TiGe2", "contact_structure": "C54", "contact_space_group": "Fddd", "spin": "none, so any magnetic order is left out", "terminating_element": null, "segregated_element": null, "method": "Periodic cells of alternating semiconductor and contact, each with two interfaces and its own orientation of the contact, which takes the strain. The learned potential PET-MAD chose each cell's endings and arrangement. Our DFT code then relaxed all but the semiconductor's middle in r²SCAN (PAW, 480 eV). A barrier joins r²SCAN's Fermi level to the bulk's HSE06 band edges through the electrostatic potential in that middle, with spin–orbit coupling in the valence edge. It and the interface energy are means of the cell's two interfaces. The interface energy is against the bulk semiconductor and the strained contact, whose strain energy is the learned potential's, at the chemical potentials given, which are in the middle of any range that is left free, and against the pure element for any added atoms. That with no reservoir has each cell at the potentials that favour it least, of those that the two crystals allow. A relaxation has settled once its forces are under 0.12 eV/Å and the next step promises under 0.03 eV, or once they are under 0.35 eV/Å and two steps have gained under 0.03 eV.", "check_against_measurements": {"summary": "This method failed its comparison with measurements on such contacts. Against 8 published barriers of cleanly laid or reacted contacts on bare 6H-SiC, it was 0.39 eV off (root mean square), and 0.18 eV too high on average. Seven more, on oxygen-covered 3C-SiC, were 0.71 eV too low. Over all 15, the difference between two contacts was 0.51 eV off, which is worse than the 0.41 eV of predicting none, and had the right sign in only 12 of 23 pairs that differ by 0.2 eV or more. Most compounds, and interface energies, are unchecked. The calculated gaps are 0.11 to 0.14 eV under the measured ones in Hara's thesis (Kyoto University). So these values are this method's, and aren't known to be a real contact's.", "properties": {}}, "notes": ["every interface is clean and at 0 K; the search lets the outer 3 to 4 Å of each crystal mix, which for a reactive metal can take up most or all of the contact, as that may be only 11 Å thick", "the search is short and can miss the lowest arrangement, and the barriers have no image lowering or band bending", "the k-mesh is shifted to leave out the zone's centre, so states at a band's very edge aren't sampled; a negative barrier means that the Fermi level lies in the band, and its size is rough", "VASP supplied the band edges' small steps from the k-mesh to the true extrema, and the spin–orbit shift"], "electron_barrier_eV": 0.53, "hole_barrier_eV": 1.69, "hse06_band_gap_eV": 2.22, "interface_energy_J_per_m2": 2.11, "interface_energy_with_no_reservoir_J_per_m2": 2.33, "values_are": "means over the cells", "cells_without_a_result": 0, "barrier_standard_error_eV": 0.16, "barrier_standard_error_is": "from the 0.27 eV by which such a contact's cells usually scatter", "chemical_potentials_against_the_elements_eV": {"Si": -0.36, "C": -0.36, "Ti": -0.6, "Ge": -0.3}, "cells": [{"contact_face": "(010)", "contact_strains_percent": [7.0, -5.2], "area_angstrom2": 67.0, "formula": "C75Ge34Si75Ti19", "electron_barrier_eV": 0.63, "hole_barrier_eV": 1.59, "interface_energy_J_per_m2": 2.19, "k_mesh": [6, 2, 1], "largest_force_eV_per_angstrom": 0.059, "relaxation_settled": true, "thickest_mixed_layer_angstrom": 0.0, "contact_atoms": 53, "contact_atoms_over_3.6_angstrom_from_the_semiconductors": 31, "structure_from_the_learned_potential": {"lattice_angstrom": [[3.079, 4.354, 0.0], [-9.236, 8.707, 0.0], [2.519, -4.195, 36.212]], "species": ["Ti", "Ti", "Ti", "Ge", "Ge", "Ge", "Ge", "Ge", "Ti", "Ti", "Ti", "Ge", "Ge", "Ge", "C", "Si", "C", "C", "C", "Si", "Si", "Si", "C", "Si", "Si", "Si", "C", "C", "Si", "C", "Si", "Si", "C", "C", "C", "C", "Si", "Si", "C", "C", "Si", "C", "Si", "Si", "Si", "C", "Si", "C", "Si", "C", "Si", "C", "Si", "C", "Si", "C", "Si", "C", "Si", "C", "Si", "C", "Si", "C", "Si", "C", "Si", "C", "Si", "C", "Si", "C", "Si", "C", "Si", "C", "Si", "C", "Si", "C", "Si", "C", "Si", "C", "Si", "C", "Si", "C", "Si", "C", "Si", "C", "Si", "C", "Si", "C", "Si", "C", "Si", "C", "Si", "C", "Si", "C", "Si", "C", "Si", "C", "Si", "C", "Si", "C", "Si", "C", "Si", "C", "Si", "C", "Si", "C", "Si", "C", "Si", "C", "Si", "Si", "C", "Si", "C", "Si", "C", "C", "Si", "C", "C", "Si", "C", "C", "Si", "Si", "Si", "C", "Si", "C", "C", "Si", "C", "Si", "C", "Si", "C", "C", "Si", "Si", "Si", "Si", "C", "C", "Si", "C", "Si", "Si", "C", "C", "Ge", "Ge", "Ge", "Ti", "Ti", "Ti", "Ti", "Ge", "Ge", "Ge", "Ge", "Ge", "Ti", "Ti", "Ti", "Ge", "Ge", "Ge", "Ge", "Ge", "Ge", "Ti", "Ti", "Ti", "Ge", "Ge", "Ge", "Ge", "Ge", "Ge", "Ti", "Ti", "Ti", "Ge", "Ge", "Ge", "Ge", "Ge", "Ge"], "cartesian_positions_angstrom": [[0.193, 2.198, -14.312], [-3.949, 10.921, -14.114], [-1.916, 6.558, -14.093], [-0.843, 4.402, -13.479], [-8.378, 8.649, -13.316], [-2.92, 8.766, -13.273], [-5.65, 8.737, -12.846], [-3.376, 4.011, -12.48], [1.636, 5.041, -12.069], [-4.547, 6.52, -11.96], [-6.506, 10.945, -11.829], [0.175, 2.843, -11.781], [-2.011, 6.693, -11.433], [-7.087, 6.752, -11.432], [-7.64, 9.848, -10.082], [-9.164, 8.733, -10.054], [1.532, 5.431, -10.042], [-4.61, 9.747, -10.008], [-4.655, 5.488, -10.006], [-3.154, 4.418, -10.004], [-3.026, 8.663, -10.005], [-6.185, 8.705, -9.989], [-1.576, 5.426, -9.952], [-0.03, 4.403, -9.951], [-1.542, 2.17, -8.528], [-7.67, 10.89, -8.525], [-3.09, 3.25, -8.51], [-6.136, 11.984, -8.496], [-4.63, 6.531, -8.473], [0.001, 3.249, -8.476], [-4.616, 10.87, -8.456], [-1.554, 6.527, -8.437], [-6.163, 7.612, -8.444], [-3.087, 7.608, -8.435], [1.537, 5.445, -6.957], [-7.692, 9.813, -6.95], [0.008, 0.013, -6.947], [-3.082, 4.348, -6.938], [-4.62, 5.439, -6.926], [-4.621, 9.795, -6.917], [0.004, 4.346, -6.927], [-1.538, 5.43, -6.916], [-6.163, 8.716, -6.918], [-3.081, 8.709, -6.915], [-4.619, 10.889, -5.384], [-6.158, 7.619, -5.385], [-1.541, 6.527, -5.382], [-3.08, 3.261, -5.396], [-4.617, 6.529, -5.388], [-3.078, 7.616, -5.381], [-7.694, 10.888, -5.397], [-6.155, 11.982, -5.399], [-1.54, 2.172, -5.4], [0.0, 3.263, -5.389], [-6.157, 8.708, -3.848], [-4.618, 9.796, -3.848], [-3.079, 4.354, -3.848], [-1.539, 5.442, -3.848], [-3.079, 8.708, -3.848], [-4.618, 5.442, -3.848], [-9.236, 8.708, -3.848], [-7.696, 9.796, -3.848], [0.0, 4.354, -3.848], [1.539, 5.442, -3.848], [-4.618, 10.884, -2.309], [-6.157, 7.619, -2.309], [-1.539, 6.531, -2.309], [-3.079, 3.265, -2.309], [-4.618, 6.531, -2.309], [-3.079, 7.619, -2.309], [-7.696, 10.884, -2.309], [-6.157, 11.973, -2.309], [-1.539, 2.177, -2.309], [0.0, 3.265, -2.309], [-6.157, 8.708, -0.77], [-4.618, 9.796, -0.77], [-3.079, 4.354, -0.77], [-1.539, 5.442, -0.77], [-3.079, 8.708, -0.77], [-4.618, 5.442, -0.77], [-9.236, 8.708, -0.77], [-7.696, 9.796, -0.77], [0.0, 4.354, -0.77], [1.539, 5.442, -0.77], [-4.618, 10.884, 0.77], [-6.157, 7.619, 0.77], [-1.539, 6.531, 0.77], [-3.079, 3.265, 0.77], [-4.618, 6.531, 0.77], [-3.079, 7.619, 0.77], [-7.696, 10.884, 0.77], [-6.157, 11.973, 0.77], [-1.539, 2.177, 0.77], [0.0, 3.265, 0.77], [-6.157, 8.708, 2.309], [-4.618, 9.796, 2.309], [-3.079, 4.354, 2.309], [-1.539, 5.442, 2.309], [-3.079, 8.708, 2.309], [-4.618, 5.442, 2.309], [-9.236, 8.708, 2.309], [-7.696, 9.796, 2.309], [0.0, 4.354, 2.309], [1.539, 5.442, 2.309], [-4.618, 10.884, 3.848], [-6.157, 7.619, 3.848], [-1.539, 6.531, 3.848], [-3.079, 3.265, 3.848], [-4.618, 6.531, 3.848], [-3.079, 7.619, 3.848], [-7.696, 10.884, 3.848], [-6.157, 11.973, 3.848], [-1.539, 2.177, 3.848], [0.0, 3.265, 3.848], [-6.157, 8.709, 5.394], [-4.617, 9.798, 5.394], [-3.078, 4.355, 5.384], [-1.539, 5.441, 5.387], [-3.078, 8.709, 5.387], [-4.618, 5.444, 5.386], [-9.236, 8.703, 5.391], [-7.698, 9.794, 5.396], [0.001, 4.352, 5.391], [1.54, 5.439, 5.385], [-1.538, 2.175, 6.922], [-4.619, 6.534, 6.925], [-3.077, 3.264, 6.917], [-1.537, 6.531, 6.928], [-3.079, 7.619, 6.924], [-4.616, 10.885, 6.94], [-6.159, 11.964, 6.932], [0.002, 3.262, 6.935], [1.536, 2.169, 6.948], [-6.157, 7.624, 6.94], [1.546, 5.436, 8.457], [-3.077, 4.358, 8.451], [-4.621, 5.44, 8.458], [-1.537, 5.442, 8.468], [-3.082, 8.709, 8.461], [3.075, 4.338, 8.469], [0.003, 4.356, 8.477], [-4.615, 9.803, 8.49], [-6.154, 8.712, 8.488], [-7.704, 9.786, 8.504], [-3.078, 3.256, 9.969], [-1.533, 2.188, 9.98], [-3.082, 7.606, 9.991], [-4.618, 6.517, 9.999], [-6.17, 11.932, 10.006], [-1.541, 6.524, 10.028], [0.007, 3.266, 10.032], [-6.148, 7.621, 10.034], [-4.601, 10.876, 10.061], [1.524, 2.151, 10.077], [3.042, 4.36, 11.485], [-3.017, 4.344, 11.51], [1.544, 5.466, 11.518], [-4.609, 5.393, 11.546], [-3.105, 8.69, 11.541], [-1.549, 5.479, 11.57], [-0.034, 4.415, 11.575], [-6.108, 8.714, 11.589], [-4.583, 9.828, 11.618], [-7.743, 9.762, 11.625], [-2.087, 2.473, 12.982], [-4.04, 6.741, 12.996], [-6.116, 11.399, 13.243], [0.457, 2.352, 13.32], [-6.55, 6.567, 13.363], [-1.508, 6.645, 13.496], [-7.498, 8.971, 13.737], [-0.281, 4.554, 14.297], [-2.563, 8.793, 14.425], [-2.96, 4.498, 14.853], [2.333, 4.562, 14.869], [-5.136, 8.777, 14.932], [-1.973, 2.288, 15.672], [-3.985, 6.635, 15.702], [-6.042, 10.995, 15.829], [-1.43, 6.63, 16.29], [0.634, 2.255, 16.11], [-6.576, 6.678, 16.136], [-2.444, 8.842, 17.201], [-0.407, 4.439, 17.186], [-7.592, 8.816, 17.128], [-5.019, 8.825, 17.72], [-2.959, 4.47, 17.713], [2.155, 4.435, 17.67], [-3.976, 6.66, 18.484], [-1.933, 2.271, 18.474], [-6.059, 10.981, 18.561], [-1.416, 6.658, 19.308], [0.621, 2.276, 19.319], [-6.551, 6.647, 19.202], [-0.391, 4.472, 20.068], [-7.618, 8.781, 20.028], [-2.458, 8.841, 20.07], [-2.956, 4.47, 20.602], [2.147, 4.438, 20.546], [-5.034, 8.849, 20.595], [-3.994, 6.682, 21.576], [-1.934, 2.243, 21.522], [-6.03, 11.011, 21.735]]}, "structure_relaxed_in_r2scan": {"lattice_angstrom": [[3.079, 4.354, 0.0], [-9.236, 8.707, 0.0], [2.577, -4.179, 36.211]], "species": ["Ti", "Ti", "Ti", "Ge", "Ge", "Ge", "Ge", "Ge", "Ti", "Ti", "Ti", "Ge", "Ge", "Ge", "C", "Si", "C", "C", "C", "Si", "Si", "Si", "C", "Si", "Si", "Si", "C", "C", "Si", "C", "Si", "Si", "C", "C", "C", "C", "Si", "Si", "C", "C", "Si", "C", "Si", "Si", "Si", "C", "Si", "C", "Si", "C", "Si", "C", "Si", "C", "Si", "C", "Si", "C", "Si", "C", "Si", "C", "Si", "C", "Si", "C", "Si", "C", "Si", "C", "Si", "C", "Si", "C", "Si", "C", "Si", "C", "Si", "C", "Si", "C", "Si", "C", "Si", "C", "Si", "C", "Si", "C", "Si", "C", "Si", "C", "Si", "C", "Si", "C", "Si", "C", "Si", "C", "Si", "C", "Si", "C", "Si", "C", "Si", "C", "Si", "C", "Si", "C", "Si", "C", "Si", "C", "Si", "C", "Si", "C", "Si", "C", "Si", "Si", "C", "Si", "C", "Si", "C", "C", "Si", "C", "C", "Si", "C", "C", "Si", "Si", "Si", "C", "Si", "C", "C", "Si", "C", "Si", "C", "Si", "C", "C", "Si", "Si", "Si", "Si", "C", "C", "Si", "C", "Si", "Si", "C", "C", "Ge", "Ge", "Ge", "Ti", "Ti", "Ti", "Ti", "Ge", "Ge", "Ge", "Ge", "Ge", "Ti", "Ti", "Ti", "Ge", "Ge", "Ge", "Ge", "Ge", "Ge", "Ti", "Ti", "Ti", "Ge", "Ge", "Ge", "Ge", "Ge", "Ge", "Ti", "Ti", "Ti", "Ge", "Ge", "Ge", "Ge", "Ge", "Ge"], "cartesian_positions_angstrom": [[0.137, 2.193, -14.266], [-3.999, 10.945, -14.084], [-1.97, 6.585, -14.101], [-0.937, 4.413, -13.448], [-8.51, 8.626, -13.378], [-3.001, 8.754, -13.303], [-5.648, 8.762, -12.847], [-3.416, 4.043, -12.46], [1.591, 5.042, -12.064], [-4.598, 6.523, -11.944], [-6.607, 10.943, -11.845], [0.108, 2.875, -11.798], [-2.018, 6.688, -11.46], [-7.178, 6.72, -11.396], [-7.637, 9.842, -10.08], [-9.137, 8.696, -10.064], [1.556, 5.432, -10.047], [-4.576, 9.713, -9.97], [-4.654, 5.497, -9.99], [-3.146, 4.43, -10.004], [-3.011, 8.659, -9.964], [-6.166, 8.692, -10.005], [-1.573, 5.444, -9.964], [-0.03, 4.421, -9.957], [-1.528, 2.17, -8.525], [-7.665, 10.889, -8.525], [-3.079, 3.25, -8.51], [-6.123, 11.969, -8.489], [-4.628, 6.54, -8.459], [0.012, 3.259, -8.486], [-4.598, 10.862, -8.444], [-1.544, 6.526, -8.432], [-6.157, 7.622, -8.44], [-3.072, 7.601, -8.414], [1.547, 5.444, -6.958], [-7.689, 9.813, -6.949], [0.015, 0.008, -6.949], [-3.076, 4.349, -6.94], [-4.614, 5.439, -6.92], [-4.613, 9.791, -6.907], [0.012, 4.348, -6.93], [-1.53, 5.427, -6.916], [-6.159, 8.716, -6.918], [-3.073, 8.707, -6.905], [-4.617, 10.89, -5.381], [-6.156, 7.62, -5.383], [-1.537, 6.526, -5.383], [-3.075, 3.259, -5.397], [-4.614, 6.53, -5.385], [-3.075, 7.614, -5.376], [-7.691, 10.887, -5.398], [-6.154, 11.981, -5.396], [-1.534, 2.172, -5.401], [0.005, 3.263, -5.392], [-6.157, 8.708, -3.848], [-4.618, 9.796, -3.848], [-3.079, 4.354, -3.848], [-1.539, 5.442, -3.848], [-3.079, 8.708, -3.848], [-4.618, 5.442, -3.848], [-9.236, 8.708, -3.848], [-7.696, 9.796, -3.848], [0.0, 4.354, -3.848], [1.539, 5.442, -3.848], [-4.618, 10.884, -2.309], [-6.157, 7.619, -2.309], [-1.539, 6.531, -2.309], [-3.079, 3.265, -2.309], [-4.618, 6.531, -2.309], [-3.079, 7.619, -2.309], [-7.696, 10.884, -2.309], [-6.157, 11.973, -2.309], [-1.539, 2.177, -2.309], [0.0, 3.265, -2.309], [-6.157, 8.708, -0.77], [-4.618, 9.796, -0.77], [-3.079, 4.354, -0.77], [-1.539, 5.442, -0.77], [-3.079, 8.708, -0.77], [-4.618, 5.442, -0.77], [-9.236, 8.708, -0.77], [-7.696, 9.796, -0.77], [0.0, 4.354, -0.77], [1.539, 5.442, -0.77], [-4.618, 10.884, 0.77], [-6.157, 7.619, 0.77], [-1.539, 6.531, 0.77], [-3.079, 3.265, 0.77], [-4.618, 6.531, 0.77], [-3.079, 7.619, 0.77], [-7.696, 10.884, 0.77], [-6.157, 11.973, 0.77], [-1.539, 2.177, 0.77], [0.0, 3.265, 0.77], [-6.157, 8.708, 2.309], [-4.618, 9.796, 2.309], [-3.079, 4.354, 2.309], [-1.539, 5.442, 2.309], [-3.079, 8.708, 2.309], [-4.618, 5.442, 2.309], [-9.236, 8.708, 2.309], [-7.696, 9.796, 2.309], [0.0, 4.354, 2.309], [1.539, 5.442, 2.309], [-4.618, 10.884, 3.848], [-6.157, 7.619, 3.848], [-1.539, 6.531, 3.848], [-3.079, 3.265, 3.848], [-4.618, 6.531, 3.848], [-3.079, 7.619, 3.848], [-7.696, 10.884, 3.848], [-6.157, 11.973, 3.848], [-1.539, 2.177, 3.848], [0.0, 3.265, 3.848], [-6.156, 8.708, 5.392], [-4.616, 9.798, 5.394], [-3.078, 4.354, 5.383], [-1.538, 5.44, 5.386], [-3.078, 8.708, 5.386], [-4.618, 5.443, 5.386], [-9.234, 8.704, 5.391], [-7.696, 9.796, 5.398], [0.002, 4.352, 5.388], [1.542, 5.439, 5.385], [-1.535, 2.174, 6.92], [-4.618, 6.533, 6.923], [-3.076, 3.261, 6.914], [-1.538, 6.529, 6.926], [-3.078, 7.619, 6.925], [-4.614, 10.884, 6.94], [-6.154, 11.968, 6.936], [0.004, 3.262, 6.929], [1.541, 2.173, 6.946], [-6.155, 7.623, 6.937], [1.548, 5.433, 8.455], [-3.076, 4.352, 8.446], [-4.618, 5.436, 8.453], [-1.538, 5.44, 8.464], [-3.081, 8.707, 8.464], [3.085, 4.346, 8.473], [0.003, 4.354, 8.469], [-4.615, 9.802, 8.489], [-6.15, 8.709, 8.486], [-7.692, 9.792, 8.504], [-3.078, 3.253, 9.961], [-1.535, 2.189, 9.968], [-3.078, 7.608, 9.991], [-4.61, 6.512, 9.991], [-6.154, 11.956, 10.024], [-1.541, 6.521, 10.021], [0.007, 3.263, 10.011], [-6.143, 7.61, 10.023], [-4.599, 10.874, 10.06], [1.536, 2.168, 10.067], [3.044, 4.397, 11.504], [-3.026, 4.339, 11.493], [1.532, 5.477, 11.521], [-4.601, 5.379, 11.528], [-3.096, 8.668, 11.558], [-1.555, 5.473, 11.568], [-0.039, 4.384, 11.577], [-6.097, 8.689, 11.584], [-4.587, 9.813, 11.615], [-7.717, 9.795, 11.626], [-2.113, 2.456, 12.972], [-4.095, 6.708, 12.987], [-6.179, 11.474, 13.266], [0.419, 2.313, 13.32], [-6.634, 6.543, 13.356], [-1.529, 6.666, 13.506], [-7.492, 8.987, 13.729], [-0.26, 4.576, 14.326], [-2.536, 8.814, 14.454], [-2.97, 4.501, 14.863], [2.357, 4.63, 14.918], [-5.18, 8.768, 14.966], [-1.986, 2.319, 15.686], [-3.987, 6.65, 15.702], [-6.054, 11.008, 15.774], [-1.435, 6.643, 16.339], [0.634, 2.287, 16.166], [-6.589, 6.683, 16.174], [-2.459, 8.848, 17.189], [-0.414, 4.453, 17.189], [-7.598, 8.842, 17.124], [-5.033, 8.848, 17.738], [-2.96, 4.489, 17.715], [2.152, 4.467, 17.694], [-3.996, 6.667, 18.495], [-1.967, 2.278, 18.52], [-6.073, 11.009, 18.544], [-1.444, 6.668, 19.323], [0.606, 2.303, 19.272], [-6.581, 6.668, 19.213], [-0.397, 4.491, 20.079], [-7.617, 8.824, 20.036], [-2.462, 8.877, 20.048], [-2.972, 4.466, 20.619], [2.156, 4.431, 20.583], [-5.038, 8.846, 20.562], [-4.006, 6.678, 21.532], [-1.934, 2.267, 21.49], [-6.021, 10.969, 21.668]]}}, {"contact_face": "(010)", "contact_strains_percent": [6.7, -5.0], "area_angstrom2": 67.0, "formula": "C65Ge34Si65Ti19", "electron_barrier_eV": 0.64, "hole_barrier_eV": 1.58, "interface_energy_J_per_m2": 2.08, "k_mesh": [6, 2, 1], "largest_force_eV_per_angstrom": 0.21, "relaxation_settled": true, "thickest_mixed_layer_angstrom": 0.0, "contact_atoms": 53, "contact_atoms_over_3.6_angstrom_from_the_semiconductors": 31, "structure_from_the_learned_potential": {"lattice_angstrom": [[3.079, 4.354, 0.0], [-9.236, 8.707, 0.0], [4.263, -4.338, 33.054]], "species": ["Ti", "Ti", "Ti", "Ge", "Ge", "Ge", "Ge", "Ge", "Ti", "Ti", "Ge", "Ti", "Ge", "Ge", "Si", "Si", "C", "C", "C", "Si", "Si", "C", "C", "Si", "C", "Si", "Si", "Si", "C", "C", "C", "C", "Si", "Si", "Si", "C", "Si", "C", "Si", "C", "Si", "C", "Si", "C", "Si", "C", "Si", "C", "Si", "C", "Si", "C", "Si", "C", "Si", "C", "Si", "C", "Si", "C", "Si", "C", "Si", "C", "Si", "C", "Si", "C", "Si", "C", "Si", "C", "Si", "C", "Si", "C", "Si", "C", "Si", "C", "Si", "C", "Si", "C", "Si", "C", "Si", "C", "Si", "C", "Si", "C", "Si", "C", "Si", "C", "Si", "C", "Si", "C", "Si", "C", "Si", "C", "Si", "C", "Si", "C", "Si", "C", "Si", "C", "Si", "C", "Si", "C", "Si", "C", "Si", "Si", "Si", "C", "C", "C", "C", "C", "Si", "C", "Si", "C", "C", "Si", "Si", "Si", "Si", "C", "Si", "Si", "C", "Si", "C", "Si", "C", "C", "Ge", "Ge", "Ge", "Ti", "Ti", "Ti", "Ti", "Ge", "Ge", "Ge", "Ge", "Ge", "Ti", "Ti", "Ti", "Ge", "Ge", "Ge", "Ge", "Ge", "Ge", "Ti", "Ti", "Ti", "Ge", "Ge", "Ge", "Ge", "Ge", "Ge", "Ti", "Ti", "Ti", "Ge", "Ge", "Ge", "Ge", "Ge", "Ge"], "cartesian_positions_angstrom": [[1.288, 4.319, -12.63], [-3.87, 4.407, -12.526], [-5.872, 8.768, -12.531], [-0.442, 2.329, -11.964], [-4.38, 10.965, -11.669], [-2.028, 6.581, -11.374], [-4.724, 6.658, -11.387], [-7.149, 10.896, -11.215], [-3.2, 8.84, -10.427], [-8.526, 8.675, -10.398], [1.295, 5.35, -10.341], [-1.157, 4.325, -10.241], [-3.685, 4.513, -9.906], [-5.803, 8.814, -9.9], [1.543, 2.288, -8.538], [-1.567, 6.528, -8.515], [-6.114, 12.009, -8.537], [-0.033, 3.325, -8.534], [-3.08, 7.633, -8.515], [-4.669, 10.829, -8.459], [-4.558, 6.508, -8.428], [-6.161, 7.515, -8.428], [-3.079, 3.274, -8.416], [-1.523, 2.234, -8.383], [-7.688, 9.822, -6.988], [-9.211, 8.716, -6.985], [-3.082, 8.683, -6.959], [-0.004, 4.36, -6.967], [-1.54, 5.446, -6.932], [1.545, 5.431, -6.921], [-4.629, 9.762, -6.912], [-4.621, 5.418, -6.894], [-6.173, 8.688, -6.917], [-3.077, 4.361, -6.888], [-4.626, 10.88, -5.387], [-6.169, 7.614, -5.379], [-1.54, 6.535, -5.389], [-3.072, 3.257, -5.373], [-4.623, 6.533, -5.379], [-3.082, 7.616, -5.39], [-7.691, 10.894, -5.41], [-6.152, 11.986, -5.41], [-1.53, 2.177, -5.379], [0.003, 3.272, -5.403], [-6.157, 8.708, -3.848], [-4.618, 9.796, -3.848], [-3.079, 4.354, -3.848], [-1.539, 5.442, -3.848], [-3.079, 8.708, -3.848], [-4.618, 5.442, -3.848], [-9.236, 8.708, -3.848], [-7.696, 9.796, -3.848], [0.0, 4.354, -3.848], [1.539, 5.442, -3.848], [-4.618, 10.884, -2.309], [-6.157, 7.619, -2.309], [-1.539, 6.531, -2.309], [-3.079, 3.265, -2.309], [-4.618, 6.531, -2.309], [-3.079, 7.619, -2.309], [-7.696, 10.884, -2.309], [-6.157, 11.973, -2.309], [-1.539, 2.177, -2.309], [0.0, 3.265, -2.309], [-6.157, 8.708, -0.77], [-4.618, 9.796, -0.77], [-3.079, 4.354, -0.77], [-1.539, 5.442, -0.77], [-3.079, 8.708, -0.77], [-4.618, 5.442, -0.77], [-9.236, 8.708, -0.77], [-7.696, 9.796, -0.77], [0.0, 4.354, -0.77], [1.539, 5.442, -0.77], [-4.618, 10.884, 0.77], [-6.157, 7.619, 0.77], [-1.539, 6.531, 0.77], [-3.079, 3.265, 0.77], [-4.618, 6.531, 0.77], [-3.079, 7.619, 0.77], [-7.696, 10.884, 0.77], [-6.157, 11.973, 0.77], [-1.539, 2.177, 0.77], [0.0, 3.265, 0.77], [-6.157, 8.708, 2.309], [-4.618, 9.796, 2.309], [-3.079, 4.354, 2.309], [-1.539, 5.442, 2.309], [-3.079, 8.708, 2.309], [-4.618, 5.442, 2.309], [-9.236, 8.708, 2.309], [-7.696, 9.796, 2.309], [0.0, 4.354, 2.309], [1.539, 5.442, 2.309], [-4.618, 10.884, 3.848], [-6.157, 7.619, 3.848], [-1.539, 6.531, 3.848], [-3.079, 3.265, 3.848], [-4.618, 6.531, 3.848], [-3.079, 7.619, 3.848], [-7.696, 10.884, 3.848], [-6.157, 11.973, 3.848], [-1.539, 2.177, 3.848], [0.0, 3.265, 3.848], [-6.164, 8.707, 5.377], [-4.624, 9.788, 5.379], [-3.075, 4.349, 5.396], [-1.536, 5.441, 5.397], [-3.08, 8.703, 5.385], [-4.616, 5.43, 5.372], [-9.235, 8.71, 5.397], [-7.699, 9.803, 5.4], [0.004, 4.356, 5.399], [1.542, 5.448, 5.398], [-4.618, 6.522, 6.894], [-6.17, 7.596, 6.894], [-4.634, 10.873, 6.915], [-3.08, 7.61, 6.922], [-1.528, 2.184, 6.94], [-1.538, 6.533, 6.94], [1.542, 2.186, 6.949], [-6.158, 11.984, 6.945], [-3.069, 3.261, 6.954], [0.005, 3.283, 6.962], [-4.614, 5.409, 8.408], [-4.644, 9.748, 8.429], [-6.18, 8.667, 8.424], [-7.696, 9.791, 8.496], [-3.094, 8.697, 8.473], [1.556, 5.461, 8.498], [-1.537, 5.458, 8.503], [-3.07, 4.352, 8.498], [0.007, 4.38, 8.513], [-9.22, 8.699, 8.521], [-4.583, 6.554, 9.879], [-6.184, 7.479, 9.909], [-4.671, 10.8, 9.988], [-1.525, 2.226, 10.033], [-3.128, 7.677, 10.024], [-7.632, 10.894, 10.054], [-6.109, 11.963, 10.045], [-1.622, 6.565, 10.061], [-3.074, 3.314, 10.096], [0.035, 3.319, 10.109], [-6.101, 8.772, 11.401], [-3.992, 4.872, 11.491], [0.988, 4.652, 11.5], [-1.552, 4.452, 11.881], [-8.799, 8.683, 11.956], [-3.48, 8.758, 11.987], [-0.224, 6.774, 12.233], [-7.443, 10.879, 12.821], [-5.157, 6.685, 12.981], [-4.72, 10.921, 13.133], [-0.787, 2.268, 13.326], [-2.558, 6.53, 13.41], [-6.248, 8.765, 14.068], [0.963, 4.375, 14.094], [-4.23, 4.422, 14.143], [-8.81, 8.689, 14.846], [-1.626, 4.383, 14.756], [-3.708, 8.772, 14.899], [-7.259, 10.884, 15.467], [-0.096, 6.558, 15.255], [-5.27, 6.567, 15.542], [-0.587, 2.222, 16.238], [-2.684, 6.556, 16.262], [-4.731, 10.916, 16.322], [0.924, 4.424, 16.94], [-4.204, 4.35, 16.986], [-6.255, 8.738, 17.07], [-8.828, 8.758, 17.598], [-1.635, 4.388, 17.57], [-3.7, 8.723, 17.664], [-7.28, 10.946, 18.295], [-0.081, 6.56, 18.319], [-5.261, 6.537, 18.366], [-0.6, 2.221, 19.102], [-2.65, 6.508, 19.125], [-4.726, 11.02, 19.191], [0.958, 4.389, 19.741], [-4.194, 4.333, 19.757], [-6.282, 8.982, 19.931]]}, "structure_relaxed_in_r2scan": {"lattice_angstrom": [[3.079, 4.354, 0.0], [-9.236, 8.707, 0.0], [4.193, -4.277, 33.105]], "species": ["Ti", "Ti", "Ti", "Ge", "Ge", "Ge", "Ge", "Ge", "Ti", "Ti", "Ge", "Ti", "Ge", "Ge", "Si", "Si", "C", "C", "C", "Si", "Si", "C", "C", "Si", "C", "Si", "Si", "Si", "C", "C", "C", "C", "Si", "Si", "Si", "C", "Si", "C", "Si", "C", "Si", "C", "Si", "C", "Si", "C", "Si", "C", "Si", "C", "Si", "C", "Si", "C", "Si", "C", "Si", "C", "Si", "C", "Si", "C", "Si", "C", "Si", "C", "Si", "C", "Si", "C", "Si", "C", "Si", "C", "Si", "C", "Si", "C", "Si", "C", "Si", "C", "Si", "C", "Si", "C", "Si", "C", "Si", "C", "Si", "C", "Si", "C", "Si", "C", "Si", "C", "Si", "C", "Si", "C", "Si", "C", "Si", "C", "Si", "C", "Si", "C", "Si", "C", "Si", "C", "Si", "C", "Si", "C", "Si", "Si", "Si", "C", "C", "C", "C", "C", "Si", "C", "Si", "C", "C", "Si", "Si", "Si", "Si", "C", "Si", "Si", "C", "Si", "C", "Si", "C", "C", "Ge", "Ge", "Ge", "Ti", "Ti", "Ti", "Ti", "Ge", "Ge", "Ge", "Ge", "Ge", "Ti", "Ti", "Ti", "Ge", "Ge", "Ge", "Ge", "Ge", "Ge", "Ti", "Ti", "Ti", "Ge", "Ge", "Ge", "Ge", "Ge", "Ge", "Ti", "Ti", "Ti", "Ge", "Ge", "Ge", "Ge", "Ge", "Ge"], "cartesian_positions_angstrom": [[1.322, 4.177, -12.601], [-3.778, 4.372, -12.504], [-5.769, 8.764, -12.544], [-0.451, 2.213, -11.998], [-4.227, 10.951, -11.707], [-1.896, 6.497, -11.456], [-4.678, 6.616, -11.447], [-7.314, 10.632, -10.962], [-3.124, 8.741, -10.511], [-8.691, 8.423, -10.415], [1.271, 5.331, -10.346], [-1.082, 4.266, -10.3], [-3.603, 4.548, -9.87], [-5.661, 8.864, -9.885], [1.525, 2.331, -8.516], [-1.586, 6.495, -8.509], [-6.108, 12.024, -8.487], [-0.054, 3.335, -8.513], [-3.07, 7.647, -8.524], [-4.642, 10.844, -8.456], [-4.547, 6.512, -8.429], [-6.14, 7.539, -8.452], [-3.115, 3.25, -8.411], [-1.542, 2.237, -8.386], [-7.681, 9.832, -6.994], [-9.211, 8.736, -6.963], [-3.074, 8.698, -6.958], [-0.019, 4.365, -6.953], [-1.563, 5.434, -6.919], [1.535, 5.437, -6.92], [-4.619, 9.777, -6.91], [-4.621, 5.434, -6.892], [-6.163, 8.699, -6.928], [-3.096, 4.35, -6.881], [-4.623, 10.886, -5.385], [-6.168, 7.622, -5.386], [-1.55, 6.531, -5.387], [-3.081, 3.252, -5.369], [-4.623, 6.537, -5.379], [-3.083, 7.622, -5.393], [-7.688, 10.9, -5.408], [-6.15, 11.992, -5.403], [-1.535, 2.177, -5.378], [0.0, 3.271, -5.398], [-6.157, 8.708, -3.848], [-4.618, 9.796, -3.848], [-3.079, 4.354, -3.848], [-1.539, 5.442, -3.848], [-3.079, 8.708, -3.848], [-4.618, 5.442, -3.848], [-9.236, 8.708, -3.848], [-7.696, 9.796, -3.848], [0.0, 4.354, -3.848], [1.539, 5.442, -3.848], [-4.618, 10.884, -2.309], [-6.157, 7.619, -2.309], [-1.539, 6.531, -2.309], [-3.079, 3.265, -2.309], [-4.618, 6.531, -2.309], [-3.079, 7.619, -2.309], [-7.696, 10.884, -2.309], [-6.157, 11.973, -2.309], [-1.539, 2.177, -2.309], [0.0, 3.265, -2.309], [-6.157, 8.708, -0.77], [-4.618, 9.796, -0.77], [-3.079, 4.354, -0.77], [-1.539, 5.442, -0.77], [-3.079, 8.708, -0.77], [-4.618, 5.442, -0.77], [-9.236, 8.708, -0.77], [-7.696, 9.796, -0.77], [0.0, 4.354, -0.77], [1.539, 5.442, -0.77], [-4.618, 10.884, 0.77], [-6.157, 7.619, 0.77], [-1.539, 6.531, 0.77], [-3.079, 3.265, 0.77], [-4.618, 6.531, 0.77], [-3.079, 7.619, 0.77], [-7.696, 10.884, 0.77], [-6.157, 11.973, 0.77], [-1.539, 2.177, 0.77], [0.0, 3.265, 0.77], [-6.157, 8.708, 2.309], [-4.618, 9.796, 2.309], [-3.079, 4.354, 2.309], [-1.539, 5.442, 2.309], [-3.079, 8.708, 2.309], [-4.618, 5.442, 2.309], [-9.236, 8.708, 2.309], [-7.696, 9.796, 2.309], [0.0, 4.354, 2.309], [1.539, 5.442, 2.309], [-4.618, 10.884, 3.848], [-6.157, 7.619, 3.848], [-1.539, 6.531, 3.848], [-3.079, 3.265, 3.848], [-4.618, 6.531, 3.848], [-3.079, 7.619, 3.848], [-7.696, 10.884, 3.848], [-6.157, 11.973, 3.848], [-1.539, 2.177, 3.848], [0.0, 3.265, 3.848], [-6.163, 8.706, 5.375], [-4.624, 9.79, 5.38], [-3.074, 4.351, 5.393], [-1.535, 5.442, 5.395], [-3.08, 8.705, 5.387], [-4.615, 5.433, 5.372], [-9.235, 8.709, 5.396], [-7.698, 9.802, 5.395], [0.005, 4.357, 5.397], [1.544, 5.449, 5.4], [-4.615, 6.525, 6.894], [-6.168, 7.596, 6.888], [-4.633, 10.874, 6.92], [-3.078, 7.615, 6.924], [-1.527, 2.186, 6.945], [-1.539, 6.532, 6.938], [1.544, 2.183, 6.944], [-6.161, 11.984, 6.944], [-3.07, 3.259, 6.949], [0.009, 3.281, 6.956], [-4.609, 5.423, 8.411], [-4.641, 9.759, 8.433], [-6.17, 8.668, 8.413], [-7.69, 9.786, 8.478], [-3.087, 8.71, 8.474], [1.555, 5.473, 8.51], [-1.538, 5.446, 8.494], [-3.077, 4.355, 8.484], [0.011, 4.379, 8.498], [-9.219, 8.7, 8.518], [-4.569, 6.57, 9.884], [-6.17, 7.489, 9.894], [-4.656, 10.812, 10.006], [-1.53, 2.231, 10.066], [-3.106, 7.687, 10.033], [-7.63, 10.854, 10.051], [-6.117, 11.971, 10.046], [-1.62, 6.544, 10.062], [-3.09, 3.323, 10.097], [0.044, 3.305, 10.083], [-6.083, 8.783, 11.364], [-3.991, 4.848, 11.464], [0.954, 4.564, 11.461], [-1.557, 4.404, 11.869], [-8.777, 8.715, 11.963], [-3.511, 8.757, 12.022], [-0.187, 6.709, 12.216], [-7.47, 10.873, 12.825], [-5.176, 6.685, 12.997], [-4.685, 10.967, 13.082], [-0.782, 2.262, 13.322], [-2.551, 6.502, 13.374], [-6.216, 8.808, 14.045], [0.975, 4.391, 14.064], [-4.25, 4.401, 14.065], [-8.796, 8.715, 14.823], [-1.643, 4.369, 14.77], [-3.708, 8.752, 14.876], [-7.251, 10.936, 15.47], [-0.131, 6.555, 15.218], [-5.276, 6.55, 15.562], [-0.594, 2.226, 16.222], [-2.709, 6.553, 16.272], [-4.745, 10.906, 16.351], [0.915, 4.44, 16.902], [-4.199, 4.336, 16.964], [-6.263, 8.737, 17.012], [-8.832, 8.76, 17.638], [-1.635, 4.37, 17.624], [-3.696, 8.728, 17.71], [-7.293, 10.949, 18.314], [-0.101, 6.543, 18.371], [-5.25, 6.55, 18.416], [-0.593, 2.204, 19.097], [-2.66, 6.518, 19.114], [-4.762, 10.972, 19.243], [0.973, 4.372, 19.778], [-4.229, 4.304, 19.813], [-6.283, 8.919, 19.913]]}}, {"contact_face": "(010)", "contact_strains_percent": [6.9, -5.1], "area_angstrom2": 67.0, "formula": "C75Ge32Si75Ti21", "electron_barrier_eV": 0.32, "hole_barrier_eV": 1.9, "interface_energy_J_per_m2": 2.06, "rough_electron_barriers_at_the_semiconductors_upper_and_lower_faces_from_the_field_in_its_middle_eV": [0.25, 0.39], "k_mesh": [6, 2, 1], "largest_force_eV_per_angstrom": 0.054, "relaxation_settled": true, "thickest_mixed_layer_angstrom": 0.0, "contact_atoms": 53, "contact_atoms_over_3.6_angstrom_from_the_semiconductors": 32, "structure_from_the_learned_potential": {"lattice_angstrom": [[3.079, 4.354, 0.0], [-9.236, 8.707, 0.0], [0.993, 1.397, 36.32]], "species": ["Ge", "Ge", "Ge", "Ti", "Ti", "Ti", "Ge", "Ge", "Ge", "Ge", "Ge", "Ti", "Ti", "Ge", "Ti", "Ti", "Ti", "C", "C", "C", "Si", "C", "Si", "C", "Si", "Si", "Si", "Si", "C", "Si", "Si", "Si", "C", "C", "C", "Si", "C", "C", "C", "C", "C", "Si", "Si", "C", "Si", "Si", "Si", "Si", "C", "Si", "C", "Si", "C", "Si", "C", "Si", "C", "Si", "C", "Si", "C", "Si", "C", "Si", "C", "Si", "C", "Si", "C", "Si", "C", "Si", "C", "Si", "C", "Si", "C", "Si", "C", "Si", "C", "Si", "C", "Si", "C", "Si", "C", "Si", "C", "Si", "C", "Si", "C", "Si", "C", "Si", "C", "Si", "C", "Si", "C", "Si", "C", "Si", "C", "Si", "C", "Si", "C", "Si", "C", "Si", "C", "Si", "C", "Si", "C", "Si", "C", "Si", "C", "Si", "C", "Si", "C", "Si", "C", "Si", "C", "Si", "C", "Si", "Si", "Si", "C", "C", "C", "Si", "Si", "C", "C", "C", "Si", "Si", "Si", "C", "C", "C", "C", "Si", "Si", "Si", "C", "C", "C", "Si", "Si", "Si", "Si", "C", "Si", "Si", "C", "C", "Si", "C", "C", "Ti", "Ge", "Ge", "Ge", "Ti", "Ge", "Ti", "Ti", "Ge", "Ge", "Ge", "Ge", "Ti", "Ti", "Ti", "Ge", "Ge", "Ge", "Ge", "Ge", "Ge", "Ti", "Ti", "Ti", "Ge", "Ge", "Ge", "Ge", "Ge", "Ge", "Ti", "Ti", "Ti", "Ge", "Ge", "Ge"], "cartesian_positions_angstrom": [[-4.759, 9.745, -14.833], [-0.766, 0.945, -14.878], [-2.858, 5.237, -14.793], [-3.726, 7.547, -14.247], [-5.92, 11.821, -14.07], [-1.773, 3.083, -13.99], [-7.376, 9.542, -13.502], [-5.379, 5.626, -13.404], [-0.341, 5.336, -13.384], [0.32, 3.123, -12.251], [-2.097, 7.824, -12.17], [2.197, 5.073, -12.167], [-2.854, 5.276, -12.098], [-7.152, 7.193, -12.063], [-4.634, 7.42, -11.52], [-6.511, 10.838, -11.376], [-0.037, 6.645, -11.145], [-4.733, 9.714, -10.122], [-4.534, 5.658, -10.093], [-1.466, 5.461, -10.048], [-3.0, 8.892, -10.055], [1.518, 5.481, -10.045], [0.041, 4.263, -10.032], [-7.691, 9.764, -9.954], [-0.001, 0.037, -9.932], [-6.253, 8.619, -9.9], [-3.059, 4.517, -9.838], [-4.659, 10.796, -8.505], [-3.041, 7.709, -8.511], [-1.545, 6.563, -8.499], [-1.523, 2.165, -8.492], [-4.577, 6.604, -8.486], [-3.064, 3.259, -8.476], [-6.172, 11.927, -8.462], [0.01, 3.234, -8.468], [-7.703, 10.851, -8.449], [-6.204, 7.536, -8.408], [-1.534, 5.459, -6.954], [-4.592, 5.473, -6.948], [1.54, 5.437, -6.947], [-4.638, 9.762, -6.936], [0.0, 4.359, -6.938], [-3.057, 8.736, -6.935], [-7.707, 9.776, -6.911], [-0.004, -0.018, -6.918], [-3.07, 4.372, -6.916], [-6.18, 8.676, -6.899], [-4.625, 10.87, -5.39], [-6.163, 7.602, -5.374], [-1.537, 6.536, -5.39], [-3.074, 3.267, -5.396], [-4.608, 6.538, -5.385], [-3.069, 7.632, -5.399], [-7.703, 10.88, -5.38], [-6.162, 11.962, -5.388], [-1.537, 2.175, -5.391], [-0.002, 3.269, -5.399], [-6.157, 8.708, -3.848], [-4.618, 9.796, -3.848], [-3.079, 4.354, -3.848], [-1.539, 5.442, -3.848], [-3.079, 8.708, -3.848], [-4.618, 5.442, -3.848], [-9.236, 8.708, -3.848], [-7.696, 9.796, -3.848], [0.0, 4.354, -3.848], [1.539, 5.442, -3.848], [-4.618, 10.884, -2.309], [-6.157, 7.619, -2.309], [-1.539, 6.531, -2.309], [-3.079, 3.265, -2.309], [-4.618, 6.531, -2.309], [-3.079, 7.619, -2.309], [-7.696, 10.884, -2.309], [-6.157, 11.973, -2.309], [-1.539, 2.177, -2.309], [0.0, 3.265, -2.309], [-6.157, 8.708, -0.77], [-4.618, 9.796, -0.77], [-3.079, 4.354, -0.77], [-1.539, 5.442, -0.77], [-3.079, 8.708, -0.77], [-4.618, 5.442, -0.77], [-9.236, 8.708, -0.77], [-7.696, 9.796, -0.77], [0.0, 4.354, -0.77], [1.539, 5.442, -0.77], [-4.618, 10.884, 0.77], [-6.157, 7.619, 0.77], [-1.539, 6.531, 0.77], [-3.079, 3.265, 0.77], [-4.618, 6.531, 0.77], [-3.079, 7.619, 0.77], [-7.696, 10.884, 0.77], [-6.157, 11.973, 0.77], [-1.539, 2.177, 0.77], [0.0, 3.265, 0.77], [-6.157, 8.708, 2.309], [-4.618, 9.796, 2.309], [-3.079, 4.354, 2.309], [-1.539, 5.442, 2.309], [-3.079, 8.708, 2.309], [-4.618, 5.442, 2.309], [-9.236, 8.708, 2.309], [-7.696, 9.796, 2.309], [0.0, 4.354, 2.309], [1.539, 5.442, 2.309], [-4.618, 10.884, 3.848], [-6.157, 7.619, 3.848], [-1.539, 6.531, 3.848], [-3.079, 3.265, 3.848], [-4.618, 6.531, 3.848], [-3.079, 7.619, 3.848], [-7.696, 10.884, 3.848], [-6.157, 11.973, 3.848], [-1.539, 2.177, 3.848], [0.0, 3.265, 3.848], [-6.154, 8.705, 5.392], [-4.615, 9.794, 5.39], [-3.082, 4.353, 5.394], [-1.541, 5.443, 5.398], [-3.077, 8.704, 5.394], [-4.619, 5.443, 5.398], [-9.234, 8.709, 5.379], [-7.694, 9.794, 5.388], [-0.002, 4.356, 5.377], [1.538, 5.441, 5.383], [-1.543, 2.179, 6.915], [-0.002, 3.261, 6.906], [1.544, 2.179, 6.921], [-6.152, 11.969, 6.91], [-4.611, 10.88, 6.928], [-1.544, 6.527, 6.948], [-4.618, 6.525, 6.948], [-3.078, 7.613, 6.943], [-6.154, 7.618, 6.941], [-3.084, 3.265, 6.944], [-0.008, 4.354, 8.425], [0.011, 0.003, 8.43], [1.538, 5.434, 8.448], [-4.604, 9.79, 8.471], [-7.688, 9.799, 8.473], [-6.148, 8.713, 8.48], [-3.073, 8.696, 8.485], [-3.093, 4.348, 8.491], [-1.55, 5.434, 8.501], [-4.626, 5.445, 8.505], [-0.004, 3.239, 9.938], [-6.127, 11.957, 9.946], [-1.544, 2.164, 9.978], [-4.599, 10.883, 10.002], [1.553, 2.185, 10.015], [-3.093, 3.225, 10.042], [-3.084, 7.588, 10.041], [-6.157, 7.65, 10.052], [-4.634, 6.534, 10.077], [-1.559, 6.499, 10.085], [-0.034, 4.408, 11.373], [-9.158, 8.749, 11.402], [1.576, 5.388, 11.485], [-3.089, 8.738, 11.519], [-3.13, 4.383, 11.531], [-4.599, 9.82, 11.553], [-4.641, 5.433, 11.572], [-6.181, 8.801, 11.591], [-1.559, 5.388, 11.608], [-7.7, 9.909, 11.619], [1.466, 3.202, 12.938], [-6.984, 6.737, 13.033], [-0.976, 2.076, 13.18], [-0.28, 7.242, 13.547], [-1.181, 4.722, 13.648], [-3.199, 7.681, 13.685], [-4.74, 5.607, 13.742], [-8.056, 8.966, 13.716], [-6.226, 10.884, 14.535], [-5.34, 8.456, 14.984], [1.725, 4.633, 15.077], [-3.158, 4.455, 15.467], [0.316, 2.372, 15.694], [-1.838, 6.748, 15.726], [-3.98, 10.973, 15.754], [-7.928, 8.88, 16.504], [-0.67, 4.598, 16.462], [-2.722, 8.968, 16.55], [-6.412, 11.039, 17.143], [-2.239, 2.43, 17.17], [-4.332, 6.749, 17.123], [1.822, 4.552, 17.954], [-3.336, 4.547, 18.123], [-5.386, 8.889, 18.062], [0.283, 2.365, 18.532], [-1.763, 6.686, 18.544], [-6.926, 6.73, 18.566], [-7.968, 8.889, 19.476], [-0.756, 4.54, 19.489], [-2.79, 8.892, 19.368], [-6.437, 11.066, 19.977], [-2.302, 2.371, 19.989], [-4.335, 6.742, 20.007], [1.788, 4.538, 20.823], [-3.348, 4.52, 20.91], [-5.299, 8.97, 20.884]]}, "structure_relaxed_in_r2scan": {"lattice_angstrom": [[3.079, 4.354, 0.0], [-9.236, 8.707, 0.0], [1.008, 1.346, 36.32]], "species": ["Ge", "Ge", "Ge", "Ti", "Ti", "Ti", "Ge", "Ge", "Ge", "Ge", "Ge", "Ti", "Ti", "Ge", "Ti", "Ti", "Ti", "C", "C", "C", "Si", "C", "Si", "C", "Si", "Si", "Si", "Si", "C", "Si", "Si", "Si", "C", "C", "C", "Si", "C", "C", "C", "C", "C", "Si", "Si", "C", "Si", "Si", "Si", "Si", "C", "Si", "C", "Si", "C", "Si", "C", "Si", "C", "Si", "C", "Si", "C", "Si", "C", "Si", "C", "Si", "C", "Si", "C", "Si", "C", "Si", "C", "Si", "C", "Si", "C", "Si", "C", "Si", "C", "Si", "C", "Si", "C", "Si", "C", "Si", "C", "Si", "C", "Si", "C", "Si", "C", "Si", "C", "Si", "C", "Si", "C", "Si", "C", "Si", "C", "Si", "C", "Si", "C", "Si", "C", "Si", "C", "Si", "C", "Si", "C", "Si", "C", "Si", "C", "Si", "C", "Si", "C", "Si", "C", "Si", "C", "Si", "C", "Si", "Si", "Si", "C", "C", "C", "Si", "Si", "C", "C", "C", "Si", "Si", "Si", "C", "C", "C", "C", "Si", "Si", "Si", "C", "C", "C", "Si", "Si", "Si", "Si", "C", "Si", "Si", "C", "C", "Si", "C", "C", "Ti", "Ge", "Ge", "Ge", "Ti", "Ge", "Ti", "Ti", "Ge", "Ge", "Ge", "Ge", "Ti", "Ti", "Ti", "Ge", "Ge", "Ge", "Ge", "Ge", "Ge", "Ti", "Ti", "Ti", "Ge", "Ge", "Ge", "Ge", "Ge", "Ge", "Ti", "Ti", "Ti", "Ge", "Ge", "Ge"], "cartesian_positions_angstrom": [[-4.885, 9.591, -14.868], [-0.889, 0.805, -14.871], [-2.996, 5.097, -14.782], [-3.826, 7.381, -14.3], [-5.921, 11.74, -14.012], [-1.864, 2.984, -14.021], [-7.493, 9.586, -13.39], [-5.481, 5.78, -13.21], [-0.502, 5.28, -13.436], [0.194, 3.068, -12.274], [-2.274, 7.874, -12.184], [2.007, 5.006, -12.151], [-3.033, 5.391, -12.019], [-7.049, 7.445, -12.023], [-4.708, 9.173, -12.188], [-6.556, 11.018, -11.262], [-0.153, 6.62, -11.275], [-4.718, 9.738, -10.075], [-4.519, 5.508, -10.016], [-1.489, 5.436, -10.057], [-3.008, 8.843, -10.044], [1.493, 5.516, -10.039], [0.045, 4.291, -10.014], [-7.657, 9.824, -9.892], [0.032, 0.141, -9.937], [-6.255, 8.639, -9.936], [-3.056, 4.415, -9.831], [-4.651, 10.84, -8.513], [-3.058, 7.668, -8.522], [-1.544, 6.544, -8.503], [-1.533, 2.172, -8.481], [-4.575, 6.553, -8.521], [-3.063, 3.239, -8.401], [-6.157, 11.984, -8.46], [0.009, 3.247, -8.46], [-7.682, 10.894, -8.42], [-6.176, 7.543, -8.456], [-1.543, 5.452, -6.944], [-4.607, 5.465, -6.938], [1.544, 5.44, -6.934], [-4.635, 9.774, -6.953], [-0.002, 4.365, -6.93], [-3.064, 8.722, -6.954], [-7.693, 9.793, -6.897], [0.006, 0.006, -6.913], [-3.084, 4.369, -6.895], [-6.17, 8.681, -6.926], [-4.623, 10.872, -5.4], [-6.163, 7.607, -5.386], [-1.541, 6.535, -5.394], [-3.077, 3.264, -5.376], [-4.614, 6.534, -5.395], [-3.075, 7.628, -5.4], [-7.696, 10.885, -5.377], [-6.156, 11.969, -5.384], [-1.539, 2.176, -5.391], [-0.002, 3.267, -5.392], [-6.157, 8.708, -3.848], [-4.618, 9.796, -3.848], [-3.079, 4.354, -3.848], [-1.539, 5.442, -3.848], [-3.079, 8.708, -3.848], [-4.618, 5.442, -3.848], [-9.236, 8.708, -3.848], [-7.696, 9.796, -3.848], [0.0, 4.354, -3.848], [1.539, 5.442, -3.848], [-4.618, 10.884, -2.309], [-6.157, 7.619, -2.309], [-1.539, 6.531, -2.309], [-3.079, 3.265, -2.309], [-4.618, 6.531, -2.309], [-3.079, 7.619, -2.309], [-7.696, 10.884, -2.309], [-6.157, 11.973, -2.309], [-1.539, 2.177, -2.309], [0.0, 3.265, -2.309], [-6.157, 8.708, -0.77], [-4.618, 9.796, -0.77], [-3.079, 4.354, -0.77], [-1.539, 5.442, -0.77], [-3.079, 8.708, -0.77], [-4.618, 5.442, -0.77], [-9.236, 8.708, -0.77], [-7.696, 9.796, -0.77], [0.0, 4.354, -0.77], [1.539, 5.442, -0.77], [-4.618, 10.884, 0.77], [-6.157, 7.619, 0.77], [-1.539, 6.531, 0.77], [-3.079, 3.265, 0.77], [-4.618, 6.531, 0.77], [-3.079, 7.619, 0.77], [-7.696, 10.884, 0.77], [-6.157, 11.973, 0.77], [-1.539, 2.177, 0.77], [0.0, 3.265, 0.77], [-6.157, 8.708, 2.309], [-4.618, 9.796, 2.309], [-3.079, 4.354, 2.309], [-1.539, 5.442, 2.309], [-3.079, 8.708, 2.309], [-4.618, 5.442, 2.309], [-9.236, 8.708, 2.309], [-7.696, 9.796, 2.309], [0.0, 4.354, 2.309], [1.539, 5.442, 2.309], [-4.618, 10.884, 3.848], [-6.157, 7.619, 3.848], [-1.539, 6.531, 3.848], [-3.079, 3.265, 3.848], [-4.618, 6.531, 3.848], [-3.079, 7.619, 3.848], [-7.696, 10.884, 3.848], [-6.157, 11.973, 3.848], [-1.539, 2.177, 3.848], [0.0, 3.265, 3.848], [-6.152, 8.707, 5.39], [-4.613, 9.795, 5.386], [-3.08, 4.351, 5.396], [-1.541, 5.442, 5.396], [-3.075, 8.705, 5.396], [-4.616, 5.443, 5.396], [-9.233, 8.709, 5.379], [-7.693, 9.796, 5.387], [-0.002, 4.355, 5.38], [1.538, 5.442, 5.385], [-1.543, 2.176, 6.921], [-0.002, 3.262, 6.909], [1.545, 2.182, 6.922], [-6.15, 11.973, 6.909], [-4.607, 10.885, 6.922], [-1.544, 6.524, 6.947], [-4.613, 6.53, 6.944], [-3.073, 7.619, 6.948], [-6.15, 7.622, 6.934], [-3.084, 3.261, 6.944], [-0.013, 4.349, 8.436], [0.015, 0.006, 8.433], [1.536, 5.427, 8.454], [-4.599, 9.796, 8.459], [-7.686, 9.807, 8.468], [-6.147, 8.721, 8.471], [-3.064, 8.709, 8.495], [-3.088, 4.343, 8.495], [-1.551, 5.434, 8.496], [-4.615, 5.454, 8.497], [-0.012, 3.237, 9.95], [-6.122, 11.96, 9.941], [-1.546, 2.148, 9.994], [-4.595, 10.891, 9.981], [1.552, 2.19, 10.019], [-3.095, 3.216, 10.042], [-3.072, 7.614, 10.06], [-6.156, 7.661, 10.029], [-4.621, 6.555, 10.055], [-1.566, 6.496, 10.078], [-0.064, 4.404, 11.398], [-9.129, 8.741, 11.412], [1.579, 5.337, 11.499], [-3.073, 8.772, 11.565], [-3.158, 4.359, 11.549], [-4.598, 9.824, 11.525], [-4.623, 5.478, 11.558], [-6.17, 8.802, 11.579], [-1.591, 5.38, 11.592], [-7.69, 9.927, 11.62], [1.451, 3.246, 12.944], [-7.075, 6.736, 12.954], [-1.02, 1.948, 13.241], [-0.287, 7.139, 13.571], [-1.33, 4.577, 13.6], [-3.017, 8.399, 14.093], [-4.561, 6.337, 13.538], [-8.062, 8.902, 13.732], [-6.331, 10.855, 14.568], [-5.458, 8.496, 15.056], [1.575, 4.561, 15.211], [-3.463, 4.594, 15.253], [0.279, 2.263, 15.659], [-1.866, 6.634, 15.752], [-3.949, 10.817, 15.65], [-8.024, 8.718, 16.514], [-1.014, 4.315, 16.418], [-2.952, 8.728, 16.774], [-6.514, 10.904, 17.146], [-2.496, 2.162, 17.086], [-4.498, 6.535, 17.049], [1.711, 4.383, 18.005], [-3.445, 4.372, 18.027], [-5.488, 8.725, 17.995], [0.145, 2.211, 18.503], [-1.883, 6.504, 18.565], [-7.049, 6.586, 18.572], [-8.058, 8.767, 19.464], [-0.857, 4.352, 19.476], [-2.908, 8.711, 19.36], [-6.52, 10.927, 20.053], [-2.432, 2.194, 19.983], [-4.479, 6.564, 19.982], [1.675, 4.388, 20.862], [-3.45, 4.377, 20.903], [-5.444, 8.771, 20.845]]}}], "notes_on_the_results": {"notes": ["the search could add or remove atoms at the chemical potentials given, as if from a reservoir, and the interface energy includes what that gained; had the two crystals been their only source, with pure elements left over, the same cells would give 2.33 J/m², or less if those elements reacted in turn"]}, "run_times": ["structure search with the learned potential PET-MAD, 3 runs (183 to 203 atoms): 1,133 to 1,379 s each on 16 vCPUs (AMD EPYC).", "r²SCAN relaxation in our DFT code, 3 runs (183 to 203 atoms): 372 to 1,048 s each on 16 vCPUs (AMD EPYC).", "r²SCAN single point in our DFT code (203 atoms): 461 s on 16 vCPUs (AMD EPYC).", "r²SCAN single point in our DFT code, 2 runs (183 to 203 atoms): 132 to 148 s each on 16 vCPUs (AMD EPYC, Intel Xeon)."]}